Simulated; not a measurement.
{"formula": "Sr2AlNbO6", "space_group": "Fm-3m", "property": "the electronic and static permittivities, Born charges and optical vibrations at Γ", "method": {"name": "the dielectric response, starting from the crystal as relaxed in B3LYP", "program": "our DFT code", "run_in": "B3LYP", "as_run": ["Our DFT code calculated the response to a field and the vibrations at Γ by perturbation theory in B3LYP, for the relaxed crystal."], "by_quantity": ["birefringence: B3LYP, of the electrons alone, at long wavelengths; in size", "refractive index: B3LYP, of the electrons alone, at long wavelengths"], "in_general": "Perturbation theory gives the electronic permittivity and, except in most magnets, the Born charges. Where it can't take the ground state's functional, another stands in. Harmonic vibrations give the ions' part. Against measurements, r²SCAN's electronic permittivity was typically 5% off (HSE06's 2%), at worst 31% high or 66% low, and the top frequency 3%. Across 120 crystals, r²SCAN's static permittivity was typically 4% off below 20, and 21% above. Our DFT code gives the electrons' response and force constants. A repeat uses VASP. Our own scripts take slopes where runs give only forces or Berry phases, impose symmetry and sum rules, find the modes, and apply Gonze and Lee's formulas."}, "notes": ["Our DFT code calculated the response to a field and the vibrations at Γ by perturbation theory in B3LYP, for the relaxed crystal."], "structure": {"cell": {"a": 7.836}, "sites": [["Sr", "8c", 0.25, 0.25, 0.25], ["Al", "4a", 0, 0, 0], ["Nb", "4b", 0.5, 0.5, 0.5], ["O", "24e", 0.2463, 0, 0]], "relaxed_in": "B3LYP", "starting_structure": "a calculated one from the Materials Cloud three-dimensional crystals database, as copied in the data set Massive Atomic Diversity"}, "values": {"electronic_permittivity": 4.01, "static_permittivity": 30.1, "refractive_index": 2.003, "birefringence": 0, "lowest_optical_vibration_at_Γ_in_cm⁻¹": 35, "highest_vibration_at_Γ_without_the_longitudinal_shift_in_cm⁻¹": 838, "highest_vibration_at_Γ_with_the_longitudinal_shift_in_cm⁻¹": 838}, "notes_on_the_results": {"notes": ["Electronic permittivity ε∞, with the ions held: 4.01. Well below the gap and above the vibrations, the mean gives a refractive index of 2.003.", "Born charges in e, as means over directions: Sr +2.55, Al +4.11, Nb +6.22, O −2.57 (principal values −3.88, −1.91 and −1.91).", "Static permittivity, with the ions free and the cell held: 30.1. Of the 26.1 that the ions add to the mean, 13.3 comes from the vibration at 141 cm⁻¹ (kinetic energy 53% Sr, 33% O and 12% Nb) and 11.5 from that at 295 cm⁻¹ (44% O, 41% Nb and 13% Al). The polar vibrations' mean frequency, weighted by what each adds and taken over inverse squares, is 180 cm⁻¹.", "Optical vibrations at Γ, without the longitudinal shift, in cm⁻¹: 35 (×3), 137 (×3), 141* (×3), 283 (×3), 295* (×3), 416* (×3), 465 (×3), 516 (×2), 617* (×3), 838. Those marked * are infrared-active. The lowest one's kinetic energy is 100% O, and the highest one's 100% O. With the field that a long polar wave brings, the polar vibrations reach 765 cm⁻¹ at most, so the highest frequency is still the 838 of one that isn't polar."]}, "run_times": {"this_calculation": ["Our DFT code, B3LYP DFPT Γ-point phonons with their ground state (10 atoms, 4×4×4 k-mesh): 7.7 min on 16 vCPUs (AMD EPYC).", "Our DFT code, B3LYP single point (10 atoms, 3×3×3 k-mesh): 5 s on 16 vCPUs (AMD EPYC).", "Our DFT code, B3LYP DFPT permittivity and Born charges with their ground state, 2 runs (10 atoms): 12 s (3×3×3 k-mesh) and 30 s (5×5×5 k-mesh) on 16 vCPUs (AMD EPYC).", "Together these used 2.2 vCPU-hours."]}}